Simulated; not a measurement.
{"formula": "K2Ca3F8", "space_group": "C2/m", "property": "effective masses", "method": {"name": "r²SCAN without spin–orbit coupling or phonons, as the bare bands' conductivity masses, averaged over each edge's carriers at 300 K", "program": "The DFT code and BoltzTraP2 26.3.1", "known_error": "We have no test on bands as narrow as its holes', whose masses depend strongly on the functional, and whose real carriers often hop as small polarons, while in our tests the electrons' masses of 12 semiconductors were 8% off HSE06's."}, "notes": ["A carrier's mass is the harmonic mean over directions.", "The distance to the next band is the least at one k-point, among the states within 0.1 eV of the edge.", "Values are capped at 50 mₑ. A heavier mass is only rough, and the interpolation's noise can make it far too light.", "Coordinates of k are in the reciprocal axes of the conventional cell.", "The remaining notes are on the crystal's structure and ground state.", "The gap of a halide in r²SCAN is typically 25 to 35% too narrow, by our tests."], "values": {"electron_mass_mₑ": 0.65, "electron_masses_by_direction_mₑ": {"along a": 0.65, "along b": 0.65, "normal to the ab plane": 0.66}, "electron_density_of_states_mass_mₑ": 0.65, "effective_density_of_conduction_states_at_300_K_per_cm3": 1.3e+19, "conduction_bottom_at": "Γ", "distance_to_the_next_conduction_band_eV": 2.24, "hole_mass_mₑ": 25, "hole_masses_by_direction_mₑ": {"along b": 11, "at 3° from a": "over 50", "at 3° from the normal to the ab plane": "over 50"}, "hole_density_of_states_mass_mₑ": 25, "effective_density_of_valence_states_at_300_K_per_cm3": 3.2e+21, "valence_top_at": "near k = (0.02, 0.47, 0.47)", "distance_to_the_next_valence_band_eV": 0.0}, "structure": {"cell": {"a": 12.419, "b": 7.064, "c": 5.939, "beta": 111.14}, "sites": [["K", "4i", 0.2816, 0, 0.8469], ["Ca", "2a", 0, 0, 0], ["Ca", "4h", 0, 0.259, 0.5], ["F", "4i", 0.0931, 0, 0.4103], ["F", "4i", 0.3984, 0, 0.5584], ["F", "8j", 0.1051, 0.2145, 0.8909]], "relaxed_in": "r²SCAN", "starting_structure": "a calculated one from the Alexandria database"}, "ground_state": {"method": "r²SCAN", "program": "dft", "energy_above_hull_meV_per_atom": 69, "magnetic_order": "none"}, "notes_on_the_results": {"notes": ["Holes, whose edge lies at a point near k = (0.02, 0.47, 0.47): 10.6 mₑ along b, 63 at 3° from a and 130 at 3° from the normal to the ab plane, with a harmonic mean of 25.5. Their density-of-states mass, with all bands and valleys, is 25.2 mₑ. At the edge's own wavevector, the next band lies 0.06 eV lower. Among the states within 0.1 eV of the edge, that vertical distance falls to zero."]}, "run_times": {"this_property": ["r²SCAN single point with band energies, 5 runs (13 atoms, 48 k-points): from 10 s (bands at 303 k-points) to 15 s (bands at 258 k-points) on 16 vCPUs (Intel Xeon), summing to 62 s.", "r²SCAN single point with band energies (13 atoms, 48 k-points, bands at 1 k-point): 12 s on 4 vCPUs (Intel Xeon).", "BoltzTraP2, band interpolation and Boltzmann transport (13 atoms, 12 bands, 588 irreducible k-points): 7 s on 4 vCPUs (Intel Xeon).", "Together these used 18 vCPU-minutes."]}}